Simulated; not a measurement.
{"formula": "In2ZrF6", "space_group": "P-3m1", "property": "electric field gradients and quadrupole couplings", "method": {"name": "r²SCAN+rVV10", "program": "dft", "known_error": "In our tests on 74 crystals, 83 quadrupole couplings of various elements lay typically 10% from the measured ones, and within 25% four times in five, though small ones can be far off."}, "notes": ["The gradients are for atoms at rest. Vzz is the tensor's principal value of largest size. A coupling is the size of eQVzz/h, for the isotope's tabulated quadrupole moment Q (Stone, IAEA, INDC(NDS)-0833, 2021).", "Spin–orbit coupling is left out, which can move the gradients at and beside In. In our tests it moved some heavy elements' by next to nothing, and Bi's in Bi₂Se₃ by over half.", "The remaining notes are on the crystal's structure and ground state.", "The gap of a halide in r²SCAN+rVV10 is typically 25 to 35% too narrow, by our tests."], "caution": "The crystal's structure or ground state is in some doubt; see the notes after the results.", "structure": {"cell": {"a": 5.74, "c": 6.372}, "sites": [["In", "2d", "1/3", "2/3", 0.4295], ["Zr", "1a", 0, 0, 0], ["F", "6i", 0.1642, 0.8358, 0.1847]], "relaxed_in": "r²SCAN+rVV10", "starting_structure": "a calculated one from the Alexandria database"}, "values": {"sites": {"In": {"Vzz_1e21_V_per_m2": -9.34, "asymmetry": 0.0, "Vzz_axis": "along c", "isotope": "115In", "quadrupole_coupling_size_MHz": 174, "highest_NQR_line_MHz": 29.1}, "Zr": {"Vzz_1e21_V_per_m2": -1.42, "asymmetry": 0.0, "isotope": "91Zr", "quadrupole_coupling_size_MHz": 6.05, "highest_NQR_line_MHz": 1.81}, "F": {"Vzz_1e21_V_per_m2": 5.89, "asymmetry": 0.0}}}, "ground_state": {"method": "r²SCAN+rVV10", "program": "dft", "energy_above_hull_meV_per_atom": 69, "magnetic_order": "none"}, "notes_on_the_results": {"notes": ["By Löwdin's projections, In's p orbital along the axis of Vzz holds 0.33 electrons, and the two across it 0.29 each on average. These counts move charge from anions to cations, so they compare only between sites with like neighbours, and to about 0.03 electron. In our tests an imbalance of under 0.2 electron followed the gradient poorly.", "The remaining notes are on the crystal's structure and ground state.", "The crystal's relaxation moved far from the starting structure."]}, "run_times": {"this_property": ["r²SCAN+rVV10 single point with electric field gradients (9 atoms, 288 k-points): 8 s on 4 vCPUs (AMD EPYC).", "r²SCAN+rVV10 single point (9 atoms, 288 k-points): 15 s on 4 vCPUs (AMD EPYC).", "Together these used 92 vCPU-seconds."]}}